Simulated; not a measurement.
{"property": "core-level binding energies and their shifts (XPS)", "surface": "Ir(111), with a quarter layer of O in fcc hollows (2×2)", "species": "What this step leaves on the surface.", "step": "Dissociative adsorption, on Ir(111), with a quarter layer of O in fcc hollows (2×2): Ru(EtCp)₂ dissociates at its bond to EtCp", "equation": "Ru(EtCp)₂ → Ru(EtCp)* + EtCp*", "notation": "A star marks what is bound to the surface. EtCp is ethylcyclopentadienyl.", "molecules": ["Ru(EtCp)₂, bis(ethylcyclopentadienyl)ruthenium"], "structure_from": "r²SCAN+rVV10 in our DFT code relaxed it, after a search with a learned potential. In that functional the step's energy is -1.90 eV, where a negative one is downhill. That doesn't show that the step occurs, and the product may have lower forms.", "series": ["Core levels after a step on several surfaces: Ru(EtCp)₂ dissociates at its bond to EtCp, changing the surface", "Core levels after a step on Ir(111), with a quarter layer of O in fcc hollows (2×2): RuL₂ dissociates at its bond to L, changing the ligand L"], "slab": "The slab was cut from the bulk crystal, with 4 atomic layers. The lowest 2 are held at the bulk's places. Here its cell has 64 Ir, 4 O, Ru, 14 C and 18 H in all, on 1.02 nm², which makes 0.98 of the added species per nm².", "definition": "A binding energy is the energy that takes one electron out of that atom's core shell, with the other electrons relaxed and the nuclei held, as in the main line of an X-ray photoelectron spectrum (XPS). It counts from the Fermi level. For a shift from a gas, the clean face's work function is added. A shift is this line less the other, so that a positive one is a higher binding energy. Its initial-state part is the change in the depth of the shell's Kohn–Sham level without a hole, and its final-state part is the rest, which is negative where the hole is better screened. Satellites, multiplets and vibrations are left out.", "method": "Plane-wave PAW DFT in VASP 6.6.1, in r²SCAN, RPBE and PBEsol, all on that one structure, with a cutoff of 450 eV, real-space projectors, Gaussian smearing of 0.15 eV, a shifted 3×3 mesh, and the Coulomb kernel cut off across the vacuum. The PAW files are Ir, O, Ru, C and H. Each energy is the difference of two self-consistent total energies, with and without the hole (ΔSCF). The hole is spherical and has no spin, and the rest of the core is frozen. The runs have no spin. The electron goes to the Fermi level. Our own classical correction, for a charge and its mirror image with the calculated dipole, takes out the repulsion of the hole's periodic images. Charges are Bader's, from critic2, and count the hole's own. They're only a rough guide to a shift, since a hole makes its atom's basin swell, and the border between two atoms of one element moves easily. So a species' gain of Bader electrons overstates what the hole draws from the slab, most of all where its atom is bonded to the surface. A bond here is a distance within about 0.4 Å of the sum of two covalent radii.", "scale": "The calculation gives only differences, so each functional is made to match one measured line of each element, which no shift depends on: Ru 3d5/2 at 280 eV from the Fermi level in ruthenium (as given by the X-Ray Data Booklet); C 1s at 290.84 eV in CH4 gas (as given by Wang and Chong, 2025); Ir 4f7/2 at 60.8 eV from the Fermi level in iridium (as given by the X-Ray Data Booklet); O 1s at 539.9 eV in H2O gas (as given by Ozaki et al., 2016).", "known_errors": "Our lab check was on faces of metals, clean and with atoms or small molecules. r²SCAN missed 19 measured shifts of the substrate's own top atoms by 0.07 eV on average, or 20% of their mean size (RPBE by 0.06 eV and PBEsol by 0.06 eV), and by 0.1 at most, and had the right sign in 15 of the 15 of 0.2 eV or more. It missed 34 binding energies by 0.20 eV on average, or 0.05% (RPBE by 0.26 eV and PBEsol by 0.27 eV), and by 0.7 at most. In a change of those from one species or surface to another it missed by 0.29 eV, or 23% of the changes' mean size. That met our own marks. It had no case like this one, with such a species on this sort of substrate, so these values' errors may be larger. A transition metal's own line in a compound is less sure: r²SCAN missed 6 measured shifts of Ti, Cr, Fe and Co between gases by 0.45 eV on average, or 18% (HSE06 by 0.30 eV). The scale of Ru is set in a metallic crystal, and carries over to other materials less well. On such scales r²SCAN's binding energies of gases were off from measurements by -0.1 to +0.1 eV for Sn, -1.2 to -0.3 eV for Ti, -1.1 to -0.3 eV for Cr, +0.3 to +0.4 eV for Fe and +0.2 to +0.9 eV for Co (at most 0.3%), and no other element was tested. A distance between such a line and another element's has that error too, and shifts between like compounds should be surer. On the molecules by which we chose the PAW files, r²SCAN's shifts differed on average from those of all-electron PySCF, whose whole core relaxes, by 0.34 eV for Ru (5%; 3 molecules; 0.07 eV in the final-state part alone), 0.05 eV for C (1%; 10 molecules; 0.03 eV in the final-state part alone) and 0.03 eV for O (2%; 8 molecules; 0.05 eV in the final-state part alone). No all-electron calculation has tested the frozen core of Ir. In tests on Al, Cu or Ru, a line moved by 0.02 eV on average and 0.07 at most with the holes twice as far apart, at the same coverage (6 holes, in PBEsol); by 0.01 eV on average and 0.02 at most with a finer k-mesh (6 holes, in PBEsol); by 0.04 eV on average and 0.14 at most with a cutoff of 600 eV and exact projectors (6 holes, in r²SCAN). At the top of a tall species the holes' distance moved one by 0.11 eV. No thicker slab of a metal was tested. No shift of a surface species from a free molecule was checked against measurements, and such a one also has the error of the face's vacuum level. The lines are for this coverage, and include the field of the species in the other cells. In three PBEsol tests outside metals, a quarter of the coverage moved a line by 0.14 to 0.37 eV, or 14 to 27% of the species' change to the vacuum level. A line also depends on its structure: bonds 0.02 Å shorter moved one molecule's Hf 4f by 0.22 eV.", "not_calculated": "The lines of 3 further sorts of atom in or beside the species.", "substrate": {"about": "Its own lines are of a hole in a supercell of 64 atoms of the bulk crystal, at the slab's calculated lattice. The scales' crystals have lattices of their own, so even a pure metal's line can differ a little from the one that sets its scale.", "binding_energy_eV": {"Ir 4f7/2": {"r²SCAN": 60.81, "RPBE": 60.81, "PBEsol": 60.81}}, "clean_face's_work_function_eV": {"r²SCAN": 5.71, "RPBE": 5.47, "PBEsol": 5.73}, "work_function_with_the_species_in_r²SCAN_eV": 3.93}, "lines": [{"line": "Ru 3d5/2", "atom": "Ru1", "which_is": "Ru in C7H9Ru, bonded to 5 C, and to O and 3 Ir of the surface", "atoms_like_it_with_itself": 1, "bond_lengths_ang": {"C": [2.18, 2.2, 2.2, 2.2, 2.21], "surface O": [2.01], "surface Ir": [2.58, 2.59, 2.63]}, "height_over_the_clean_face's_outermost_heavy_atom_ang": 0.8, "binding_energy_eV": {"r²SCAN": 279.98, "RPBE": 279.94, "PBEsol": 279.92}, "shifts": [{"from": "free Ru(EtCp)2's Ru bonded to 10 C", "eV": {"r²SCAN": 0.2, "RPBE": 0.04, "PBEsol": 0.23}, "initial-state_part_in_r²SCAN_eV": 3.04, "final-state_part_in_r²SCAN_eV": -2.84}], "in_r²SCAN": {"bader_charge_without_and_with_the_hole_e": [0.66, 0.32], "species'_gain_of_bader_electrons_with_the_hole": 1.15, "correction_for_the_hole's_images_already_included_eV": 0.0}}, {"line": "C 1s", "atom": "C2", "which_is": "C in C7H9, bonded to H and 2 C, and to Ir of the surface", "atoms_like_it_with_itself": 2, "bond_lengths_ang": {"H": [1.09], "C": [1.44, 1.5], "surface Ir": [2.18]}, "height_over_the_clean_face's_outermost_heavy_atom_ang": 1.0, "binding_energy_eV": {"r²SCAN": 283.65, "RPBE": 283.71, "PBEsol": 283.82}, "shifts": [{"from": "free Ru(EtCp)2's C bonded to H, 2 C and Ru (the mean of 4 such atoms, at 289.87 eV in r²SCAN)", "eV": {"RPBE": -0.61, "PBEsol": -0.45}, "initial-state_part_in_r²SCAN_eV": 1.77, "final-state_part_in_r²SCAN_eV": -2.28}], "in_r²SCAN": {"bader_charge_without_and_with_the_hole_e": [-0.07, -1.15], "species'_gain_of_bader_electrons_with_the_hole": 0.88, "range_of_the_like_atoms'_initial-state_shifts_from_this_one_eV": [0.0, 0.13], "correction_for_the_hole's_images_already_included_eV": 0.0}}, {"line": "C 1s", "atom": "C3", "which_is": "C in C7H9Ru, bonded to H, 2 C and Ru", "atoms_like_it_with_itself": 4, "bond_lengths_ang": {"H": [1.08], "C": [1.43, 1.43], "Ru": [2.2]}, "height_over_the_clean_face's_outermost_heavy_atom_ang": 2.5, "binding_energy_eV": {"r²SCAN": 284.34, "RPBE": 284.34, "PBEsol": 284.43}, "shifts": [{"from": "free Ru(EtCp)2's C bonded to H, 2 C and Ru (the mean of 4 such atoms, at 289.77 eV in r²SCAN)", "eV": {"r²SCAN": 0.29, "RPBE": 0.12, "PBEsol": 0.26}, "initial-state_part_in_r²SCAN_eV": 2.3, "final-state_part_in_r²SCAN_eV": -2.01}], "in_r²SCAN": {"bader_charge_without_and_with_the_hole_e": [-0.11, -1.24], "species'_gain_of_bader_electrons_with_the_hole": 0.84, "range_of_the_like_atoms'_initial-state_shifts_from_this_one_eV": [-0.08, 0.07], "correction_for_the_hole's_images_already_included_eV": -0.02}}, {"line": "C 1s", "atom": "C4", "which_is": "C in C7H9Ru, bonded to 3 C and Ru", "atoms_like_it_with_itself": 1, "bond_lengths_ang": {"C": [1.43, 1.43, 1.5], "Ru": [2.21]}, "height_over_the_clean_face's_outermost_heavy_atom_ang": 2.9, "binding_energy_eV": {"r²SCAN": 284.66, "RPBE": 284.67, "PBEsol": 284.79}, "shifts": [{"from": "free Ru(EtCp)2's C bonded to 3 C and Ru", "eV": {"r²SCAN": 0.42, "RPBE": 0.26, "PBEsol": 0.4}, "initial-state_part_in_r²SCAN_eV": 2.39, "final-state_part_in_r²SCAN_eV": -1.97}], "in_r²SCAN": {"bader_charge_without_and_with_the_hole_e": [-0.15, -1.2], "species'_gain_of_bader_electrons_with_the_hole": 0.86, "correction_for_the_hole's_images_already_included_eV": -0.02}}, {"line": "C 1s", "atom": "C5", "which_is": "C in C7H9, bonded to H and 2 C", "atoms_like_it_with_itself": 1, "bond_lengths_ang": {"H": [1.08], "C": [1.39, 1.4]}, "height_over_the_clean_face's_outermost_heavy_atom_ang": 2.4, "binding_energy_eV": {"r²SCAN": 283.75, "RPBE": 283.73, "PBEsol": 283.83}, "shifts": [{"from": "free Ru(EtCp)2's C bonded to H, 2 C and Ru (the mean of 4 such atoms, at 289.77 eV in r²SCAN)", "eV": {"r²SCAN": -0.3, "RPBE": -0.49, "PBEsol": -0.34}, "initial-state_part_in_r²SCAN_eV": 1.79, "final-state_part_in_r²SCAN_eV": -2.09}], "in_r²SCAN": {"bader_charge_without_and_with_the_hole_e": [0.08, -1.25], "species'_gain_of_bader_electrons_with_the_hole": 0.84, "correction_for_the_hole's_images_already_included_eV": -0.01}}, {"line": "C 1s", "atom": "C6", "which_is": "C in C7H9, bonded to H and 2 C", "atoms_like_it_with_itself": 1, "bond_lengths_ang": {"H": [1.08], "C": [1.39, 1.44]}, "height_over_the_clean_face's_outermost_heavy_atom_ang": 1.8, "binding_energy_eV": {"r²SCAN": 283.4, "RPBE": 283.36, "PBEsol": 283.5}, "shifts": [{"from": "free Ru(EtCp)2's C bonded to H, 2 C and Ru (the mean of 4 such atoms, at 289.87 eV in r²SCAN)", "eV": {"r²SCAN": -0.76, "RPBE": -0.96, "PBEsol": -0.76}, "initial-state_part_in_r²SCAN_eV": 2.24, "final-state_part_in_r²SCAN_eV": -3.0}], "in_r²SCAN": {"bader_charge_without_and_with_the_hole_e": [-0.18, -1.24], "species'_gain_of_bader_electrons_with_the_hole": 0.93, "correction_for_the_hole's_images_already_included_eV": 0.0}}, {"line": "C 1s", "atom": "C7", "which_is": "C in C7H9, bonded to 3 C", "atoms_like_it_with_itself": 1, "bond_lengths_ang": {"C": [1.4, 1.44, 1.49]}, "height_over_the_clean_face's_outermost_heavy_atom_ang": 1.9, "binding_energy_eV": {"r²SCAN": 283.53, "RPBE": 283.51, "PBEsol": 283.68}, "shifts": [{"from": "free Ru(EtCp)2's C bonded to 3 C and Ru", "eV": {"r²SCAN": -0.71, "RPBE": -0.91, "PBEsol": -0.71}, "initial-state_part_in_r²SCAN_eV": 2.34, "final-state_part_in_r²SCAN_eV": -3.05}], "in_r²SCAN": {"bader_charge_without_and_with_the_hole_e": [-0.11, -1.18], "species'_gain_of_bader_electrons_with_the_hole": 0.95, "correction_for_the_hole's_images_already_included_eV": 0.0}}, {"line": "C 1s", "atom": "C8", "which_is": "C in C7H9, bonded to 2 H and 2 C", "atoms_like_it_with_itself": 1, "bond_lengths_ang": {"H": [1.1, 1.1], "C": [1.49, 1.53]}, "height_over_the_clean_face's_outermost_heavy_atom_ang": 2.3, "binding_energy_eV": {"r²SCAN": 284.63, "RPBE": 284.65, "PBEsol": 284.63}, "shifts": [{"from": "free Ru(EtCp)2's C bonded to 2 H and 2 C", "eV": {"r²SCAN": -0.09, "RPBE": -0.24, "PBEsol": -0.11}, "initial-state_part_in_r²SCAN_eV": 1.76, "final-state_part_in_r²SCAN_eV": -1.85}], "in_r²SCAN": {"bader_charge_without_and_with_the_hole_e": [0.03, -1.1], "species'_gain_of_bader_electrons_with_the_hole": 0.68, "correction_for_the_hole's_images_already_included_eV": -0.05}}, {"line": "C 1s", "atom": "C9", "which_is": "C in C7H9Ru, bonded to 3 H and C", "atoms_like_it_with_itself": 1, "bond_lengths_ang": {"H": [1.09, 1.09, 1.09], "C": [1.52]}, "height_over_the_clean_face's_outermost_heavy_atom_ang": 2.8, "binding_energy_eV": {"r²SCAN": 284.68, "RPBE": 284.75, "PBEsol": 284.65}, "shifts": [{"from": "free Ru(EtCp)2's C bonded to 3 H and C", "eV": {"r²SCAN": 0.12, "RPBE": 0.0, "PBEsol": 0.1}, "initial-state_part_in_r²SCAN_eV": 1.68, "final-state_part_in_r²SCAN_eV": -1.56}], "in_r²SCAN": {"bader_charge_without_and_with_the_hole_e": [0.0, -1.12], "species'_gain_of_bader_electrons_with_the_hole": 0.61, "correction_for_the_hole's_images_already_included_eV": -0.09}}, {"line": "Ir 4f7/2", "atom": "Ir10", "which_is": "surface Ir bonded to 9 Ir, and to Ru of the species", "atoms_like_it_with_itself": 2, "bond_lengths_ang": {"Ir": "2.70 to 2.74", "species Ru": [2.63]}, "height_over_the_clean_face's_outermost_heavy_atom_ang": -1.2, "binding_energy_eV": {"r²SCAN": 60.32, "RPBE": 60.33, "PBEsol": 60.34}, "shifts": [{"from": "the substrate's own line", "eV": {"r²SCAN": -0.49, "RPBE": -0.48, "PBEsol": -0.47}, "initial-state_part_in_r²SCAN_eV": -0.5, "final-state_part_in_r²SCAN_eV": 0.01}], "in_r²SCAN": {"bader_charge_without_and_with_the_hole_e": [-0.09, -0.25], "range_of_the_like_atoms'_initial-state_shifts_from_this_one_eV": [0.0, 0.15], "correction_for_the_hole's_images_already_included_eV": 0.0}}, {"line": "O 1s", "atom": "O11", "which_is": "surface O bonded to 2 Ir, and to Ru of the species", "atoms_like_it_with_itself": 1, "bond_lengths_ang": {"Ir": [2.05, 2.11], "species Ru": [2.01]}, "height_over_the_clean_face's_outermost_heavy_atom_ang": 0.4, "binding_energy_eV": {"r²SCAN": 529.86, "RPBE": 529.99, "PBEsol": 530.23}, "in_r²SCAN": {"bader_charge_without_and_with_the_hole_e": [-0.83, -0.65], "correction_for_the_hole's_images_already_included_eV": 0.0}}, {"line": "Ir 4f7/2", "atom": "Ir12", "which_is": "surface Ir bonded to O and 9 Ir, and to C of the species", "atoms_like_it_with_itself": 1, "bond_lengths_ang": {"O": [2.06], "Ir": "2.60 to 2.95", "species C": [2.24]}, "height_over_the_clean_face's_outermost_heavy_atom_ang": -1.0, "binding_energy_eV": {"r²SCAN": 60.77, "RPBE": 60.75, "PBEsol": 60.75}, "shifts": [{"from": "the substrate's own line", "eV": {"r²SCAN": -0.04, "RPBE": -0.06, "PBEsol": -0.06}, "initial-state_part_in_r²SCAN_eV": -0.15, "final-state_part_in_r²SCAN_eV": 0.11}], "in_r²SCAN": {"bader_charge_without_and_with_the_hole_e": [0.29, 0.12], "correction_for_the_hole's_images_already_included_eV": 0.0}}, {"line": "Ir 4f7/2", "atom": "Ir13", "which_is": "surface Ir bonded to O and 9 Ir, and to Ru of the species", "atoms_like_it_with_itself": 1, "bond_lengths_ang": {"O": [2.05], "Ir": "2.60 to 2.83", "species Ru": [2.58]}, "height_over_the_clean_face's_outermost_heavy_atom_ang": -1.2, "binding_energy_eV": {"r²SCAN": 60.95, "RPBE": 60.95, "PBEsol": 60.96}, "shifts": [{"from": "the substrate's own line", "eV": {"r²SCAN": 0.14, "RPBE": 0.14, "PBEsol": 0.15}, "initial-state_part_in_r²SCAN_eV": 0.09, "final-state_part_in_r²SCAN_eV": 0.05}], "in_r²SCAN": {"bader_charge_without_and_with_the_hole_e": [0.15, -0.02], "correction_for_the_hole's_images_already_included_eV": 0.0}}], "agreement_of_the_functionals": {"shifts_whose_sign_they_agree_on": 8, "shifts_whose_sign_they_disagree_on": 0, "other_shifts_within_0.1_eV_of_zero_in_one_or_more": 4, "their_mean_span": "0.13 eV, or 39% of the shifts' mean size"}, "clean_face's_top_atoms'_binding_energies_in_r²SCAN_eV": ["O bonded to 3 Ir, 0.0 Å deep: 530.22", "Ir bonded to O and 9 Ir, 1.2 Å deep: 60.71", "Ir bonded to 9 Ir, 1.3 Å deep: 60.08", "Ir bonded to 12 Ir, 3.4 Å deep: 60.88"], "structure": {"about": "In Å, with z along the outward normal. The atoms with lines are numbered, and the rest of the species and the slab's nearest atoms follow.", "cell_ang": [[10.844, 0.0, 0.0], [-5.422, 9.391, 0.0], [0.0, 0.0, 23.0]], "atoms": ["Ru1 0.00 0.00 0.00", "C2 1.20 -5.00 0.12", "C3 -0.92 1.17 1.62", "C4 0.30 0.61 2.10", "C5 3.06 -4.87 1.52", "C6 2.13 -5.73 0.94", "C7 2.80 -3.56 1.10", "C8 3.57 -2.34 1.46", "C9 1.64 2.75 1.92", "Ir10 -1.41 -0.85 -2.06", "O11 1.95 0.24 -0.43", "Ir12 2.53 -3.20 -1.85", "Ir13 1.32 -0.91 -2.02", "C 1.68 -3.58 0.19", "C 3.89 -2.23 2.95", "H 0.96 -2.77 0.29", "H 4.51 -2.36 0.90", "H 3.04 -1.46 1.10", "H 4.46 -1.32 3.15", "H 4.49 -3.07 3.30", "H 2.98 -2.20 3.56", "H 3.87 -5.16 2.17", "H 2.07 -6.80 1.09", "H 0.15 -5.18 0.32", "C 0.17 -0.81 2.04", "C 1.53 1.35 2.51", "C -1.80 0.11 1.26", "C -1.12 -1.13 1.50", "H 0.93 -1.53 2.33", "H 1.55 1.40 3.61", "H 2.40 0.76 2.22", "H 0.84 3.40 2.26", "H 1.61 2.72 0.83", "H 2.59 3.22 2.21", "H -1.11 2.22 1.48", "H -2.79 0.21 0.84", "H -1.51 -2.11 1.30", "O 4.14 -4.06 -0.90", "Ir 2.64 1.44 -2.02", "O -4.15 0.67 -0.76", "Ir 1.26 -5.58 -1.97", "O -1.47 -4.02 -0.76", "Ir -0.10 1.53 -2.09", "Ir -0.12 -3.21 -2.11", "Ir 1.29 -2.45 -4.20", "Ir 4.01 -0.90 -2.12", "Ir -0.06 -0.10 -4.28", "Ir -2.77 -0.10 -4.27", "Ir -4.12 -0.93 -2.03", "Ir -2.78 1.49 -2.06", "Ir -1.42 -2.44 -4.28", "Ir -2.82 -3.20 -2.03", "Ir 2.65 -0.11 -4.30", "Ir 2.64 -4.80 -4.25", "Ir 3.99 -5.69 -2.04", "Ir 3.96 3.75 -2.03", "Ir 3.98 -2.47 -4.25", "Ir 5.48 -3.17 -2.04", "Ir 1.28 3.79 -2.11"]}, "run_times": ["the ground state of a slab in VASP, in PBEsol and then RPBE and then r²SCAN (101 atoms): 3,680 s on 16 vCPUs (AMD EPYC).", "a core hole of a slab in VASP, in PBEsol and then RPBE and then r²SCAN, 13 runs (101 atoms): 2,296 to 3,653 s each on 16 vCPUs (AMD EPYC, Intel Xeon)."]}